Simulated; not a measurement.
{"subject": "A step of wet etching: the Si–C bond of SiF₃–CH₃, attacked in water by HF, with 1 further water molecule", "context": "The cluster is a free molecule that stands for one site of a low-k organosilicate, with no lattice to hold it. The etchant is met in dilute HF. Clusters and etchants are crossed systematically, so this needn't be a workable etch, and one step's rate isn't a film's etch rate.", "cluster_smiles": "F[Si:1](F)(F)[CH3:2]", "etchant_smiles": "[FH:3]", "numbered_atoms": "1 is the centre, 2 leaves it, and 3 or an atom like it attacks. Protons on N, O, S and halogens are free to move, so the names are of the starting forms.", "total_charge": 0, "method": {"search": "A learned potential (OrbMol-v2), with a correction for the solvent that we fitted to DFT, searched at random for the complexes, intermediates and saddles, with protons passing directly or by way of the other molecules. It kept only paths on which the named etchant breaks the named bond, though a water may bind the centre too, and which leave the cluster's other bonds whole. So an attack by another of the molecules, on another bond or on a capping group may be faster. Most of that search ran on a quicker network that we taught to copy the potential, which then refined the lowest. All structures are closed shells, so no path by way of radicals, or of the solid's own electrons and holes, was searched.", "structures_and_vibrations": "B3LYP-D4 in PySCF, in a C-PCM continuum of water with SMD's radii (but at least 2 Å for metals), then converged the lowest candidates, followed each saddle downhill to both its ends by relaxations in short steps, and gave the vibrations, by differences of its forces. Its basis is def2-SVP on H to F, and def2-TZVP on heavier atoms without the main groups' f functions, with diffuse functions on N, chalcogens and halogens. Every structure, vibration and energy here is from DFT or beyond. ", "energies": "Final energies are single points by PySCF, in the def2-TZVPD basis with density fitting, in SMD's continuum of water at 25 °C, with SMD18's radii for Br and I and at least 2 Å for each metal. Elements past Kr have def2's scalar-relativistic core potentials, and there is no other relativity, no spin–orbit coupling and no counterpoise correction. The second continuum is C-PCM, with 1.2 times the van der Waals radii (1.32 Å for H, and at least 2.4 Å for metals) and no surface tensions. The values in a vacuum are on the same structures. There most ions with two or more negative charges don't bind their last electrons, which only the basis holds in. CCSD(T) is a composite estimate of its basis limit in a vacuum, with ωB97M-V's solvation energy added: Hartree–Fock in quadruple zeta, MP2's correlation extrapolated from triple and quadruple zeta (both by PySCF), and Psi4's DLPNO-CCSD(T) less its local MP2 in triple zeta, with its normal cut-offs, but for a tight one on pairs and looser ones on triples. The bases are jun-cc-pV(n+d)Z for H, B to F and Al to Cl, cc-pwCVnZ for the d block, and aug-cc-pwCVnZ less its highest diffuse shell for the heavier p block, with core potentials from Cu on. The d block's outer cores and the heavier p block's d shells are correlated, and other cores are frozen. On 14 small reactions of ours, the local approximation was 0.014 eV (0.6% of their mean size) from canonical CCSD(T) on average, and at most 0.04 eV (3%), and bound every complex a little too weakly.", "charges_and_bond_orders": "Charges, Wiberg's bond orders (both in intrinsic atomic orbitals) and frontier levels are ωB97M-V's in SMD. Atoms are numbered by their lines in that point's own structure, and angles are in degrees.", "free_energies": "A free energy adds to each method's energy the zero-point and thermal terms of a rigid rotor and harmonic oscillator, with Grimme's free-rotor entropy for soft modes, at 1 mol/L. Each state is the lowest arrangement that was found for it, with no symmetry number or entropy of conformers, so values are for one bond. Changes of conformer and of hydrogen bonds, the moves of protons away from an intermediate's centre or within the reactants' and products' complexes, and a metal's uptake of water are all taken to be fast.", "barriers_and_rates": "The barrier is the largest rise in free energy along the path, from the separate reactants, their complex, or any intermediate that is reached before that rise's top. B3LYP-D4, with estimated thermal terms, judges which minima off the path are so reached. But where such a minimum seemed deep enough to raise the barrier, and its way in lay within about 30 kJ/mol of that top, ωB97M-V at 25 °C settles it for all methods. Every method's barrier is along the path that is lowest by ωB97M-V, which needn't be its own lowest. Rates are Eyring's, with no tunnelling or recrossing. The continuum is that of pure water at 25 °C at every temperature, which is a rough stand-in for a hot or concentrated bath, and its own entropy is counted in the energy. Bringing molecules together costs a gas's entropy here, so a barrier from the separate reactants probably grows too fast with temperature, by roughly 15 kJ/mol in 100 K, and these rates give no reliable activation energy."}, "known_errors": "These calculations missed their check against measurements, in every method. On 31 measured rates of molecules in water, ωB97M-V's barriers are 13 kJ/mol (17%) off on average, which is over a hundredfold in rate. It orders 49 of 53 clearly different pairs of molecules' rates rightly, but its differences are about as far off as the measured ones are large. Against 19 etch rates of Si, Ge and their compounds, each taken as one site's barrier, it's 27 kJ/mol (30%) off, and orders only 16 of 21 clear pairs rightly, so it doesn't predict selectivities. Its 22 activation energies are 30 kJ/mol (51%) too low on average. No molecule tested an oxidation, fluoride's attack on Si, or any bond of Si or Ge but Si–O, and nothing tested HfO₂, ZrO₂, a low-k film or any III–V compound but AlN. In our own tests, three new searches in place of the one, with an earlier and less thorough way of following them up, moved 102 barriers by 4 kJ/mol (6%) on average, 13 of them by over 10, and by at most 26. Converging and vibrating the structures again in a triple-zeta basis on every atom moved 21 smaller cases' barriers by 1.2 kJ/mol (1.4%) on average, and by at most 4. The forces leave out the grid's response. Adding it, on a finer grid, moved 34 structures' free energies by 0.3 kJ/mol on average (0.4% of a typical barrier), and by at most 3.", "separate_reactants": {"about": "The zero of every level is the cluster alone at 1 mol/L, and the etchant together with its waters at 1 mol/L, each in the continuum.", "cluster": {"centre": "Si2", "centre's_charge": 2.04, "centre's_neighbours": [{"atoms": "Si2–C1", "group": "CH₃, which leaves", "length_ang": 1.815, "bond_order": 0.85, "charge": -0.97}, {"atoms": "Si2–F3", "group": "F", "length_ang": 1.599, "bond_order": 0.65, "charge": -0.57, "hydrogen_bonds_accepted": 0, "angle_from_the_leaving_atom": 113}, {"atoms": "Si2–F4", "group": "F", "length_ang": 1.599, "bond_order": 0.65, "charge": -0.57, "hydrogen_bonds_accepted": 0, "angle_from_the_leaving_atom": 113}, {"atoms": "Si2–F5", "group": "F", "length_ang": 1.599, "bond_order": 0.65, "charge": -0.57, "hydrogen_bonds_accepted": 0, "angle_from_the_leaving_atom": 113}], "highest_filled_eV": -12.514, "lowest_empty_eV": 0.85}, "etchant_with_its_waters": {"molecules": "HF + H₂O", "highest_filled_eV": -12.33}}, "mechanism": "associative: the centre takes a new group, and the bond breaks afterwards", "lowest_path_found": [{"point": "the reactants' complex", "molecules": "SiCH₃F₃ + HF + H₂O", "free_energy_at_25_C_kJ_per_mol": {"ωB97M-V": 27.0, "PBE0-D3(BJ)": 28.2, "r²SCAN-D4": 26.0, "LC-ωPBE-D3(BJ)": 29.1, "CCSD(T)": 28.2, "ωB97M-V in C-PCM": 27.0}, "energy_without_thermal_terms_by_ωB97M-V_kJ_per_mol": -7.5, "centre": "Si2", "centre's_charge": 2.02, "centre's_neighbours": [{"atoms": "Si2–C5", "group": "CH₃, which leaves", "length_ang": 1.816, "bond_order": 0.85, "charge": -0.96}, {"atoms": "Si2–F1", "group": "F", "length_ang": 1.598, "bond_order": 0.65, "charge": -0.57, "hydrogen_bonds_accepted": 0, "angle_from_the_leaving_atom": 115}, {"atoms": "Si2–F3", "group": "F", "length_ang": 1.598, "bond_order": 0.65, "charge": -0.57, "hydrogen_bonds_accepted": 0, "angle_from_the_leaving_atom": 115}, {"atoms": "Si2–F4", "group": "F", "length_ang": 1.605, "bond_order": 0.65, "charge": -0.58, "hydrogen_bonds_accepted": 0, "angle_from_the_leaving_atom": 111}], "imaginary_modes_counted_as_real_per_cm": ["7i"]}, {"point": "saddle 1", "what": "Between the two ends of its descents, Si2–F6 forms and H11 moves from F6 to O7.", "unstable_mode_per_cm": "217i", "that_mode_mostly_changes": ["F6–H11", "Si2–F6", "O7–H11"], "free_energy_at_25_C_kJ_per_mol": {"ωB97M-V": 47.5, "PBE0-D3(BJ)": 51.4, "r²SCAN-D4": 42.1, "LC-ωPBE-D3(BJ)": 50.6, "CCSD(T)": 57.9, "ωB97M-V in C-PCM": 58.4}, "energy_without_thermal_terms_by_ωB97M-V_kJ_per_mol": 3.8, "note": "By ωB97M-V, with the thermal terms, it lies under a neighbouring minimum, and so is no barrier from that side.", "centre": "Si2", "centre's_charge": 1.97, "centre's_neighbours": [{"atoms": "Si2–C5", "group": "CH₃, which leaves", "length_ang": 1.842, "bond_order": 0.82, "charge": -0.94}, {"atoms": "Si2–F1", "group": "F", "length_ang": 1.62, "bond_order": 0.63, "charge": -0.59, "hydrogen_bonds_accepted": 0, "angle_from_the_leaving_atom": 122}, {"atoms": "Si2–F3", "group": "F", "length_ang": 1.621, "bond_order": 0.62, "charge": -0.59, "hydrogen_bonds_accepted": 0, "angle_from_the_leaving_atom": 122}, {"atoms": "Si2–F4", "group": "F", "length_ang": 1.657, "bond_order": 0.56, "charge": -0.63, "hydrogen_bonds_accepted": 0, "angle_from_the_leaving_atom": 101}, {"atoms": "Si2–F6", "group": "F", "length_ang": 2.044, "bond_order": 0.27, "charge": -0.55, "hydrogen_bonds_accepted": 1, "angle_from_the_leaving_atom": 85}], "other_changing_bonds": [{"atoms": "F6–H11", "length_ang": 1.167, "bond_order": 0.38}, {"atoms": "O7–H11", "length_ang": 1.18, "bond_order": 0.44}]}, {"point": "intermediate 1", "what": "an adduct", "molecules": "SiCH₃F₄⁻ + H₃O⁺", "free_energy_at_25_C_kJ_per_mol": {"ωB97M-V": 49.4, "PBE0-D3(BJ)": 54.5, "r²SCAN-D4": 45.8, "LC-ωPBE-D3(BJ)": 52.5, "CCSD(T)": 58.7, "ωB97M-V in C-PCM": 66.4}, "energy_without_thermal_terms_by_ωB97M-V_kJ_per_mol": 2.0, "centre": "Si2", "centre's_charge": 1.96, "centre's_neighbours": [{"atoms": "Si2–C5", "group": "CH₃, which leaves", "length_ang": 1.853, "bond_order": 0.8, "charge": -0.94}, {"atoms": "Si2–F1", "group": "F", "length_ang": 1.636, "bond_order": 0.61, "charge": -0.6, "hydrogen_bonds_accepted": 0, "angle_from_the_leaving_atom": 122}, {"atoms": "Si2–F3", "group": "F", "length_ang": 1.636, "bond_order": 0.61, "charge": -0.6, "hydrogen_bonds_accepted": 0, "angle_from_the_leaving_atom": 122}, {"atoms": "Si2–F4", "group": "F", "length_ang": 1.684, "bond_order": 0.53, "charge": -0.64, "hydrogen_bonds_accepted": 0, "angle_from_the_leaving_atom": 98}, {"atoms": "Si2–F6", "group": "F", "length_ang": 1.854, "bond_order": 0.37, "charge": -0.57, "hydrogen_bonds_accepted": 1, "angle_from_the_leaving_atom": 88}], "imaginary_modes_counted_as_real_per_cm": ["72i"]}, {"point": "saddle 2", "what": "Between the two ends of its descents, Si2–O7 forms, Si2–C5 breaks and H13 moves from O7 to C5.", "unstable_mode_per_cm": "1174i", "that_mode_mostly_changes": ["O7–H13", "C5–H13"], "free_energy_at_25_C_kJ_per_mol": {"ωB97M-V": 145.9, "PBE0-D3(BJ)": 143.1, "r²SCAN-D4": 127.0, "LC-ωPBE-D3(BJ)": 145.8, "CCSD(T)": 157.6, "ωB97M-V in C-PCM": 158.3}, "energy_without_thermal_terms_by_ωB97M-V_kJ_per_mol": 103.6, "centre": "Si2", "centre's_charge": 2.03, "centre's_neighbours": [{"atoms": "Si2–C5", "group": "CH₄, which leaves", "length_ang": 2.008, "bond_order": 0.48, "charge": -0.9}, {"atoms": "Si2–F1", "group": "F", "length_ang": 1.627, "bond_order": 0.61, "charge": -0.59, "hydrogen_bonds_accepted": 0, "angle_from_the_leaving_atom": 116}, {"atoms": "Si2–F3", "group": "F", "length_ang": 1.628, "bond_order": 0.62, "charge": -0.59, "hydrogen_bonds_accepted": 0, "angle_from_the_leaving_atom": 131}, {"atoms": "Si2–F4", "group": "F", "length_ang": 1.667, "bond_order": 0.54, "charge": -0.63, "hydrogen_bonds_accepted": 0, "angle_from_the_leaving_atom": 87}, {"atoms": "Si2–F6", "group": "F", "length_ang": 1.668, "bond_order": 0.54, "charge": -0.63, "hydrogen_bonds_accepted": 0, "angle_from_the_leaving_atom": 87}, {"atoms": "Si2–O7", "group": "OH₂", "length_ang": 3.04, "bond_order": 0, "charge": -0.64, "hydrogen_bonds_accepted": 1, "angle_from_the_leaving_atom": 58}], "other_changing_bonds": [{"atoms": "C5–H13", "length_ang": 1.335, "bond_order": 0.45}, {"atoms": "O7–H13", "length_ang": 1.31, "bond_order": 0.33}]}, {"point": "the products' complex", "molecules": "SiH₂OF₄ + CH₄", "free_energy_at_25_C_kJ_per_mol": {"ωB97M-V": -57.4, "PBE0-D3(BJ)": -45.4, "r²SCAN-D4": -62.0, "LC-ωPBE-D3(BJ)": -48.9, "CCSD(T)": -58.9, "ωB97M-V in C-PCM": -53.0}, "energy_without_thermal_terms_by_ωB97M-V_kJ_per_mol": -100.7, "centre": "Si2", "centre's_charge": 2.12, "centre's_neighbours": [{"atoms": "Si2–C5", "group": "CH₄, which leaves", "length_ang": 4.043, "bond_order": 0, "charge": -0.68}, {"atoms": "Si2–F1", "group": "F", "length_ang": 1.636, "bond_order": 0.59, "charge": -0.61, "hydrogen_bonds_accepted": 0}, {"atoms": "Si2–F3", "group": "F", "length_ang": 1.606, "bond_order": 0.63, "charge": -0.58, "hydrogen_bonds_accepted": 0}, {"atoms": "Si2–F4", "group": "F", "length_ang": 1.605, "bond_order": 0.63, "charge": -0.58, "hydrogen_bonds_accepted": 0}, {"atoms": "Si2–F6", "group": "F", "length_ang": 1.605, "bond_order": 0.63, "charge": -0.58, "hydrogen_bonds_accepted": 0}, {"atoms": "Si2–O7", "group": "OH₂", "length_ang": 1.941, "bond_order": 0.37, "charge": -0.67, "hydrogen_bonds_accepted": 0}]}], "barrier": {"at_25_C_kJ_per_mol": {"ωB97M-V": 145.9, "PBE0-D3(BJ)": 143.1, "r²SCAN-D4": 127.0, "LC-ωPBE-D3(BJ)": 145.8, "CCSD(T)": 157.6, "ωB97M-V in C-PCM": 158.3}, "range_over_the_methods_kJ_per_mol": 31.3, "that_range_as_percent_of_ωB97M-V's_barrier": 21, "by_ωB97M-V_it_runs": "from the separate reactants to saddle 2", "its_parts_by_ωB97M-V_kJ_per_mol": {"energy_in_a_vacuum": 161.1, "the_continuum": -57.6, "zero_point_energy": -1.1, "thermal_enthalpy": -0.8, "minus_T_times_entropy": 44.2}, "the_same_rise_by_the_structures'_B3LYP-D4_kJ_per_mol": 160.8}, "rates": [{"celsius": 25, "barrier_by_ωB97M-V_kJ_per_mol": 145.9, "log10_of_the_rate_per_second_with_1_mol_per_L_of_etchant": {"ωB97M-V": -12.8, "PBE0-D3(BJ)": -12.3, "r²SCAN-D4": -9.5, "LC-ωPBE-D3(BJ)": -12.8, "CCSD(T)": -14.8, "ωB97M-V in C-PCM": -14.9}, "log10_of_the_dilute_rate_constant_from_the_separate_reactants_by_ωB97M-V_L_per_mol_s": -12.8}, {"celsius": 80, "barrier_by_ωB97M-V_kJ_per_mol": 154.5, "log10_of_the_rate_per_second_with_1_mol_per_L_of_etchant": {"ωB97M-V": -10.0, "PBE0-D3(BJ)": -9.6, "r²SCAN-D4": -7.2, "LC-ωPBE-D3(BJ)": -10.0, "CCSD(T)": -11.7, "ωB97M-V in C-PCM": -11.8}}], "net_reaction": {"about": "That bond's reaction with the neutral reagent, between separate molecules in the continuum with no explicit water, each at 1 mol/L but for water, which is pure. Against eight measured equilibria, ωB97M-V's net reactions are 28 kJ/mol (109%) too favourable for the four in which HF replaces a borate's OH, and 6 (47%) off on average for the rest. Against the NBS tables (Wagman et al., J. Phys. Chem. Ref. Data 11, Suppl. 2, 1982), ωB97M-V in SMD hydrates a lone HF 14 kJ/mol (43%) too weakly, and a water 4 kJ/mol (16%) too strongly, which by itself makes the side with HF too high.", "smiles": "C[Si](F)(F)F + F >> C + F[Si](F)(F)F", "free_energy_at_25_C_kJ_per_mol": {"ωB97M-V": -93.1, "PBE0-D3(BJ)": -87.0, "r²SCAN-D4": -101.4, "LC-ωPBE-D3(BJ)": -85.7, "CCSD(T)": -99.3, "ωB97M-V in C-PCM": -100.1}, "energy_without_thermal_terms_by_ωB97M-V_kJ_per_mol": -92.0}, "starts_in_the_search": 14954, "series": ["Si–CH₃, with OH or F on the centre, in which what changes is the number of F groups on the centre", "SiF₃ bound to an organic group, in which what changes is the group that leaves", "SiF₃ bound to a bridging C, in which what changes is the group that leaves", "SiF₃–CH₃ with each etchant"], "structures_ang": {"the separate cluster": ["C -0.373 -0.771 -0.523", "Si 0.302 0.623 0.422", "F 0.434 0.323 1.987", "F 1.766 1.061 -0.048", "F -0.587 1.948 0.321", "H 0.281 -1.651 -0.417", "H -0.444 -0.506 -1.590", "H -1.378 -1.027 -0.152"], "the reactants' complex": ["F -1.579 0.688 -0.587", "Si -0.965 -0.787 -0.629", "F -0.919 -1.311 0.880", "F -2.118 -1.668 -1.314", "C 0.604 -0.935 -1.533", "F -1.047 1.662 2.724", "O 0.814 1.133 1.171", "H 0.923 -1.989 -1.546", "H 0.465 -0.598 -2.573", "H 1.387 -0.328 -1.059", "H -0.300 1.461 2.115", "H 1.157 1.924 0.724", "H 1.580 0.748 1.627"], "saddle 1": ["F 0.526 -0.742 -1.582", "Si -0.670 0.032 -0.810", "F -1.392 -0.896 0.305", "F -1.802 -0.271 -1.981", "C -0.732 1.871 -0.727", "F 0.748 0.201 0.652", "O 1.558 -1.699 1.769", "H 0.270 2.295 -0.898", "H -1.427 2.279 -1.474", "H -1.058 2.189 0.275", "H 1.141 -0.756 1.195", "H 0.816 -2.217 2.132", "H 2.022 -2.287 1.145"], "intermediate 1": ["F 0.918 1.312 0.690", "Si -0.458 0.870 -0.077", "F -1.584 0.194 0.898", "F -1.122 2.402 0.148", "C -0.587 0.813 -1.925", "F 0.298 -0.822 -0.126", "O 1.133 -2.034 1.777", "H -1.074 1.707 -2.337", "H -1.152 -0.080 -2.237", "H 0.421 0.724 -2.363", "H 1.961 -1.621 2.093", "H 0.757 -1.477 0.946", "H 0.490 -1.988 2.512"], "saddle 2": ["F -0.920 -2.586 0.648", "Si -0.044 -1.226 0.473", "F 1.442 -1.335 1.128", "F -0.662 -0.567 1.875", "C -0.942 0.285 -0.498", "F 0.533 -1.707 -1.016", "O 1.342 1.448 0.064", "H -1.721 -0.509 -0.508", "H -0.768 0.482 -1.564", "H -1.440 1.114 0.022", "H 1.847 1.516 -0.767", "H 1.068 2.356 0.288", "H 0.266 0.730 -0.144"], "the products' complex": ["F 1.174 -1.605 -2.379", "Si 0.032 -1.296 -1.248", "F -0.942 -2.480 -1.727", "F 1.034 -1.461 -0.006", "C 0.734 1.791 1.266", "F -0.296 0.188 -1.765", "O -1.304 -1.030 0.134", "H 0.672 0.880 1.880", "H -0.222 1.946 0.744", "H 1.540 1.679 0.526", "H 0.942 2.655 1.914", "H -1.129 -0.338 0.799", "H -2.235 -0.930 -0.139"]}, "run_times": ["search by a learned potential (OrbMol-v2) plus a model of solvation (13 atoms): 882 s on 16 vCPUs (AMD EPYC).", "convergence of saddles, with the descents to their ends, by B3LYP-D4 in C-PCM water, in PySCF, 2 runs (13 atoms): 417 to 601 s each on 4 vCPUs (AMD EPYC).", "relaxation of the lowest candidates by B3LYP-D4 in C-PCM water, in PySCF, 9 runs (2 to 13 atoms): 12 to 432 s each on 4 vCPUs (AMD EPYC, Intel Xeon).", "vibrations by B3LYP-D4 in C-PCM water, in PySCF, 10 runs (2 to 13 atoms): 7 to 361 s each on 4 vCPUs (AMD EPYC, Intel Xeon).", "search by a learned potential (OrbMol-v2) plus a model of solvation, 5 runs (2 to 8 atoms): 11 to 243 s each on 4 vCPUs (AMD EPYC, Intel Xeon).", "def2-TZVPD single points in PySCF, in four functionals in SMD water, and in ωB97M-V also in C-PCM and a vacuum, 10 runs (2 to 13 atoms): 11 to 196 s each on 4 vCPUs (AMD EPYC, Intel Xeon)."]}